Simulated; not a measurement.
{"formula": "LaFe2Ga2B", "space_group": "P4/mmm", "property": "magnetic moments under pressure", "method": {"name": "r²SCAN, from cells of slightly less and more volume with the shape and atoms relaxed, at 0 K", "program": "dft", "known_error": "In our tests of r²SCAN on three strongly magnetic metals, the net moment's fall with pressure was within 12% of the measured one in two of them, but three times too small in YFe₂, and in 29 crystals whose d ln m/d ln V was 1 or more, another meta-GGA found no magnetic order in half, and typically differed by a factor of two in the rest."}, "notes": ["The remaining notes are on the crystal's structure and ground state.", "r²SCAN puts the magnetic metals Cr, Fe and Co too low in energy beside many of their compounds, so one that has been made can seem unstable, most of all where that element is among its competing phases.", "r²SCAN can give a metal moments that are too large, or that the real one lacks, and can choose the wrong order."], "caution": "The crystal's structure or ground state is in some doubt; see the notes after the results.", "structure": {"cell": {"a": 4.072, "c": 5.707}, "sites": [["La", "1a", 0, 0, 0], ["Fe", "2e", 0, 0.5, 0.5], ["Ga", "2h", 0.5, 0.5, 0.2407], ["B", "1b", 0, 0, 0.5]], "relaxed_in": "r²SCAN", "starting_structure": "a calculated one from the Alexandria database"}, "values": {"log_moment_slope_with_log_volume": 1.24, "hydrostatic_bulk_modulus_GPa": 105}, "ground_state": {"method": "r²SCAN", "program": "dft", "energy_above_hull_meV_per_atom": 191, "magnetic_order": "antiferromagnetic"}, "notes_on_the_results": {"notes": ["With 2% less and more volume (steps of 0.02 in ln V), and the shape and atoms relaxed, in the same magnetic order, the pressure changes by +2.17 and −2.01 GPa, which is a bulk modulus of 105 GPa. Each 1% of volume changes a by 0.30% and c by 0.39%.", "The integral of the spin density's size, which is 0.87 μB per atom, changes by −2.59% when squeezed and by +2.36% when stretched, so d ln m/d ln V is 1.24.", "The remaining notes are on the crystal's structure and ground state.", "In its magnetic order, a distortion strains the crystal by up to 1.0%, which is averaged out in the structure that is given."]}, "run_times": {"this_property": ["r²SCAN relaxation in a fixed cell, 6 runs (12 atoms, 432 k-points, spin-polarised): from 24 s (1 step) to 51 s (3 steps) on 16 vCPUs (Intel Xeon), summing to 3.8 min."]}}